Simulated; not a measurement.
{"formula": "BS", "space_group": "R-3m", "property": "effective masses", "method": {"name": "r²SCAN+rVV10 without spin–orbit coupling or phonons, as the bare bands' conductivity masses, averaged over each edge's carriers at 300 K", "program": "The DFT code and BoltzTraP2 26.3.1", "known_error": "In our tests against HSE06 with spin–orbit coupling, r²SCAN's mean masses were 8% off for the electrons of 12 semiconductors and 13% off for the holes of nine, which were mostly too light."}, "notes": ["A carrier's mass is the harmonic mean over directions.", "The distance to the next band is the least at one k-point, among the states within 0.1 eV of the edge.", "Coordinates of k are in the reciprocal axes of the conventional cell.", "The remaining notes are on the crystal's structure and ground state.", "The gap in r²SCAN+rVV10 is typically 20 to 30% too narrow, by our tests."], "values": {"electron_mass_mₑ": 0.45, "electron_masses_by_direction_mₑ": {"in the ab plane": 0.35, "along c": 1.1}, "electron_density_of_states_mass_mₑ": 2.8, "effective_density_of_conduction_states_at_300_K_per_cm3": 1.2e+20, "conduction_bottom_at": "near k = (0, 0.36, 0.58)", "distance_to_the_next_conduction_band_eV": 0.46, "hole_mass_mₑ": 0.6, "hole_masses_by_direction_mₑ": {"in the ab plane": 1.7, "along c": 0.26}, "hole_density_of_states_mass_mₑ": 0.93, "effective_density_of_valence_states_at_300_K_per_cm3": 2.2e+19, "valence_top_at": "zone-boundary point k = (0, 0, 1.5)", "distance_to_the_next_valence_band_eV": 1.72}, "measured": ["Measured: hole mass 0.93 m_e (in the basal plane, 295 K, micro-ARPES)."], "structure": {"cell": {"a": 3.05, "c": 20.443}, "sites": [["B", "6c", 0, 0, 0.0415], ["S", "6c", 0, 0, 0.251]], "relaxed_in": "r²SCAN+rVV10", "starting_structure": "a calculated one from the Open Quantum Materials Database"}, "ground_state": {"method": "r²SCAN+rVV10", "program": "dft", "energy_above_hull_meV_per_atom": 0, "magnetic_order": "none"}, "run_times": {"this_property": ["r²SCAN+rVV10 single point with band energies, 6 runs (4 atoms, 200 k-points): from 2 s (bands at 104 k-points) to 3 s (bands at 320 k-points) on 4 vCPUs (AMD EPYC), summing to 16 s.", "BoltzTraP2, band interpolation and Boltzmann transport (4 atoms, 3 bands, 611 irreducible k-points): 12 s on 4 vCPUs (AMD EPYC).", "Together these used 1.9 vCPU-minutes."]}}